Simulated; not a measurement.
{"formula": "Rb5InPb8", "space_group": "R-3m", "property": "Seebeck coefficient against doping and temperature", "of": {"carriers": "electrons"}, "method": {"name": "Boltzmann equation at a constant relaxation time, on HSE06's bands with spin–orbit coupling, as our own script fitted them to its levels and r²SCAN's", "program": "The DFT code and BoltzTraP2 26.3.1", "known_error": "In our tests on 16 doped crystals with gaps under 1 eV in r²SCAN, it missed 66 measured coefficients by 20 μV/K in the median, and nine in ten by under 70. Our checks add no k-points between the lines that a note describes, so a value can occasionally be off by several times what they show, above all where many bands cross near an edge, as in a supercell."}, "notes": ["The undoped values hang on the gap, and the coefficient above all on the assumption that electrons and holes have the same relaxation time. At 300 K they hold only for a perfect crystal, since a real one's defects can outnumber so few carriers.", "Each mass is that of one parabolic band with as many electrons and the same conductivity or Seebeck coefficient. Those are of the electrons alone, and count the undoped crystal's own among them.", "While one sign of carrier conducts, the coefficient depends on how the relaxation time changes with energy, and not on its length. The second set of values has scattering in proportion to the density of states, which in doped crystals missed measurements by more, nearly always falling short, and sometimes had the wrong sign.", "The highest power factor is sought among the dopings of 10¹⁷ to 10²¹ per cm³ that give the coefficient the carriers' own sign, and leave the Fermi level within 0.5 eV of the gap.", "Doping only moves the Fermi level in the static crystal's bands, which is crude at 10²¹ per cm³. Phonon drag and polarons are left out, and whether the crystal can be so doped or so heated isn't calculated.", "The remaining notes are on the crystal's structure and ground state.", "Without spin–orbit coupling, the gap in r²SCAN of a compound of Pb, Bi or Po can be far wider than the real one, as it is in PbTe and Bi₂Te₃."], "caution": "Some of these results are doubtful; see the notes after them.", "values": {"net_doping_per_cm3": [1e+18, 1e+19, 1e+20, 1e+21], "seebeck_coefficient_microvolt_per_K": {"300 K": [-519, -325, -159, -26], "600 K": [-270, -416, -238, -54], "900 K": [-45, -167, -265, -86]}, "seebeck_coefficient_with_scattering_by_density_of_states_microvolt_per_K": {"300 K": [-431, -239, -85, -29], "600 K": [-307, -345, -170, -32], "900 K": [-72, -169, -213, -51]}, "seebeck_coefficient_by_axis_microvolt_per_K": {"a": {"300 K": [-520, -326, -159, -26], "600 K": [-269, -416, -238, -53], "900 K": [-44, -166, -264, -85]}, "c": {"300 K": [-474, -284, -157, -46], "600 K": [-354, -424, -250, -92], "900 K": [-118, -237, -303, -146]}}, "conductivity_over_relaxation_time_1e18_per_ohm_m_s": {"300 K": [0.084, 0.83, 7.4, 51], "600 K": [0.15, 0.65, 6.0, 41], "900 K": [1.1, 1.2, 4.9, 33]}, "conductivity_over_relaxation_time_by_axis_1e18_per_ohm_m_s": {"a": {"300 K": [0.12, 1.2, 11, 75], "600 K": [0.22, 0.96, 8.9, 60], "900 K": [1.6, 1.8, 7.2, 49]}, "c": {"300 K": [0.0051, 0.048, 0.34, 2.6], "600 K": [0.0071, 0.033, 0.3, 2.4], "900 K": [0.054, 0.063, 0.27, 2.3]}}, "undoped_seebeck_coefficient_microvolt_per_K": {"300 K": -230, "600 K": -79, "900 K": -29}, "undoped_seebeck_coefficient_with_scattering_by_density_of_states_microvolt_per_K": {"300 K": -538, "600 K": -174, "900 K": -58}, "undoped_seebeck_coefficient_by_axis_microvolt_per_K": {"a": {"300 K": -227, "600 K": -77, "900 K": -28}, "c": {"300 K": -428, "600 K": -195, "900 K": -102}}, "undoped_conductivity_over_relaxation_time_1e18_per_ohm_m_s": {"300 K": 0.00035, "600 K": 0.13, "900 K": 1.1}, "undoped_conductivity_over_relaxation_time_by_axis_1e18_per_ohm_m_s": {"a": {"300 K": 0.00052, "600 K": 0.19, "900 K": 1.6}, "c": {"300 K": 1.9e-05, "600 K": 0.0058, "900 K": 0.053}}, "undoped_carriers_of_each_sign_per_cm3": {"300 K": 2600000000000000.0, "600 K": 1.2e+18, "900 K": 1.2e+19}, "fermi_level_above_the_conduction_band_bottom_eV": {"300 K": [-0.09, -0.02, 0.05, 0.2], "600 K": [-0.22, -0.12, 0.0, 0.19], "900 K": [-0.24, -0.21, -0.07, 0.17]}, "conductivity_mass_in_electron_masses": {"300 K": [0.33, 0.34, 0.38, 0.56], "600 K": [0.44, 0.44, 0.47, 0.69], "900 K": [0.57, 0.57, 0.59, 0.84]}, "seebeck_mass_in_electron_masses": {"300 K": [1.2, 1.2, 1.4, 0.87], "600 K": [1.4, 1.4, 1.4, 0.91], "900 K": [1.3, 1.3, 1.3, 1.0]}, "highest_power_factor_over_relaxation_time_1e10_W_per_m_K2_s": {"300 K": 23, "600 K": 39, "900 K": 44}, "doping_at_that_power_factor_per_cm3": {"300 K": 3e+20, "600 K": 2e+20, "900 K": 3e+20}, "seebeck_coefficient_at_that_power_factor_microvolt_per_K": {"300 K": -101, "600 K": -172, "900 K": -182}, "gap_of_these_bands_eV": 0.5}, "structure": {"cell": {"a": 7.095, "c": 38.79}, "sites": [["Rb", "3a", 0, 0, 0], ["Rb", "6c", 0, 0, 0.181], ["Rb", "6c", 0, 0, 0.2798], ["In", "3b", 0, 0, 0.5], ["Pb", "6c", 0, 0, 0.3747], ["Pb", "18h", 0.157, 0.843, 0.5645]], "relaxed_in": "r²SCAN", "starting_structure": "a calculated one from the Materials Cloud three-dimensional crystals database, as copied in the data set Massive Atomic Diversity"}, "ground_state": {"method": "r²SCAN", "program": "dft", "energy_above_hull_meV_per_atom": 0, "magnetic_order": "none"}, "notes_on_the_results": {"notes": ["The bands are r²SCAN's, corrected by a fit to HSE06's own levels at 34 k-points. Near the edges the fit misses a point that is left out of it by about 5 meV, on average.", "The bands have a gap of 0.50 eV, against a gap of 0.39 eV in r²SCAN with spin–orbit coupling.", "The sums count the calculated bands' states within 1.2 eV of the band edges, with BoltzTraP2's limit on the Fermi function's argument (fd._FD_XMAX) set to 60. For the second set, our script finds the mean squared velocity at each energy in bins of 0.005 meV, on up to eight randomly shifted k-meshes.", "BoltzTraP2 interpolated the bands from 310 k-points that symmetry leaves distinct, and misses further points near the edges by about 2 meV. The crystal's lattice planes lie up to 12.9 Å apart, so each k-point near a band edge was put on a line of 12 across the zone, at right angles to those planes. As a check, the sums were repeated with lines of half as many, and with a Fourier series that is smoother from one line to the next, each time with other random shifts. That changes the given tables of Seebeck coefficients and conductivities by 3% or less, with a coefficient's size taken as at least 86 μV/K and at most 500.", "The undoped crystal's own electrons and holes change the coefficient by 10 μV/K or more up to 10¹⁹ per cm³ at 600 K and up to 10²⁰ at 900 K, and the second set's often at heavier doping and lower temperature too. Those values hang on the gap, and on giving electrons and holes the same relaxation time.", "The values without an axis are for grains of all orientations side by side. It can conduct under 5% as well along c as it does at best, so the coefficient there is of little use, and a few carriers of the other sign can set it."]}, "run_times": {"this_property": ["r²SCAN+SOC single point with band energies, 7 runs (14 atoms, 32 k-points): from 21 s (bands at 4 k-points) to 2.3 min (bands at 67 k-points) on 16 vCPUs, summing to 5.8 min.", "Gaussian-process model of a hybrid's correction to the bands, 3 runs: 1 to 2 s each on 4 vCPUs (AMD EPYC), summing to 5 s.", "HSE06+SOC single point with band energies, 5 runs (14 atoms, 16 k-points, bands at 6 k-points, light settings): 3.2 to 5.6 min each on 32 vCPUs (Intel Xeon), summing to 21 min.", "r²SCAN+SOC single point with band energies, 2 runs (14 atoms, 32 k-points): 58 s (bands at 58 k-points) and 95 s (bands at 57 k-points) on 16 vCPUs (Intel Xeon).", "BoltzTraP2, band interpolation and Boltzmann transport, 3 runs (14 atoms, 11 bands): from 6 s (310 irreducible k-points) to 7 s (267 irreducible k-points) on 4 vCPUs (AMD EPYC), summing to 19 s.", "Together these used 13 vCPU-hours."]}}